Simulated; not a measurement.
{"formula": "C30H40S2", "space_group": "P-1", "property": "relaxed structure and formation energy", "method": {"name": "r²SCAN+rVV10", "program": "dft", "known_error": "On molecular and organic crystals with hydrogen in our tests, none with a Hubbard U, it put 14 formation energies 0.1 eV per atom below their measured enthalpies, and made volumes 5% too small, on average. Its competing phases and elements may have used any of our builds. Put on one zero, their energies agreed within 0.13 meV per atom in nine of ten, but about one magnetic run in fifty ended in another state."}, "notes": ["The hull is built from a list of measured and predicted phases of these elements, in the same method. Most of those were relaxed by a learned potential and then loosely by DFT, which in a few left the potential's cell as it was.", "The formation energy leaves out zero-point energy, which matters with so much hydrogen.", "The cohesive energy is relative to free atoms, and not to free molecules.", "An organic compound can lie far above the hull and still keep, since its bonds change only over high barriers.", "The groups are judged by their atoms' distances, and leave out bonds to metals.", "A label such as C1 counts that element's sites, in the structure's order.", "The formation energy is relative to graphite, H₂ molecules and orthorhombic S₈.", "Our list of phases has no other structure of this formula, so none was compared.", "In a crystal of molecules, the gap in r²SCAN+rVV10 was typically 35 to 45% narrower than by G₀W₀ in our tests."], "structure": {"cell": {"a": 5.073, "b": 10.769, "c": 11.795, "alpha": 107.78, "beta": 98.92, "gamma": 89.99}, "sites": [["C", "2i", 0.0191, 0.3723, 0.1781], ["C", "2i", 0.0329, 0.7661, 0.8659], ["C", "2i", 0.0885, 0.0377, 0.9806], ["C", "2i", 0.1089, 0.1736, 0.0405], ["C", "2i", 0.1932, 0.4159, 0.1196], ["C", "2i", 0.1916, 0.6584, 0.2324], ["C", "2i", 0.2054, 0.9045, 0.3342], ["C", "2i", 0.2069, 0.8444, 0.83], ["C", "2i", 0.2328, 0.1487, 0.4394], ["C", "2i", 0.2333, 0.9763, 0.8864], ["C", "2i", 0.2584, 0.3905, 0.5503], ["C", "2i", 0.2954, 0.5508, 0.1349], ["C", "2i", 0.3091, 0.7919, 0.2415], ["C", "2i", 0.3329, 0.0365, 0.345], ["C", "2i", 0.3623, 0.2815, 0.4539], ["H", "2i", -0.0266, 0.6574, 0.2115], ["H", "2i", -0.0121, 0.9062, 0.3097], ["H", "2i", 0.0154, 0.1517, 0.4154], ["H", "2i", 0.0439, 0.3989, 0.5254], ["H", "2i", 0.0715, 0.5636, 0.7498], ["H", "2i", 0.2393, 0.64, 0.3195], ["H", "2i", 0.2401, 0.8882, 0.4226], ["H", "2i", 0.2667, 0.1298, 0.5266], ["H", "2i", 0.2447, 0.5713, 0.0486], ["H", "2i", 0.2888, 0.37, 0.6365], ["H", "2i", 0.2655, 0.8069, 0.1527], ["H", "2i", 0.2926, 0.0539, 0.2571], ["H", "2i", 0.322, 0.799, 0.7592], ["H", "2i", 0.3253, 0.3016, 0.3673], ["H", "2i", 0.3577, 0.4854, 0.5646], ["H", "2i", 0.3697, 0.036, 0.86], ["H", "2i", 0.5149, 0.555, 0.1535], ["H", "2i", 0.4201, 0.7218, 0.523], ["H", "2i", 0.5279, 0.7929, 0.2633], ["H", "2i", 0.4489, 0.9658, 0.6326], ["S", "2i", 0.3005, 0.2875, 0.0091]], "relaxed_in": "r²SCAN+rVV10", "before_relaxation": {"source": "a measured one from the Crystallography Open Database", "space_group": "P-1", "cell": {"a": 5.369, "b": 11.119, "c": 12.03, "alpha": 109.24, "beta": 98.78, "gamma": 93.68}, "sites": [["C", "2i", 0.0159, 0.3691, 0.1683], ["C", "2i", 0.0363, 0.7684, 0.8742], ["C", "2i", 0.0878, 0.0379, 0.9824], ["C", "2i", 0.107, 0.1733, 0.0398], ["C", "2i", 0.191, 0.4134, 0.1167], ["C", "2i", 0.1918, 0.6534, 0.2258], ["C", "2i", 0.2035, 0.8956, 0.3254], ["C", "2i", 0.2099, 0.8486, 0.8421], ["C", "2i", 0.2249, 0.1376, 0.4281], ["C", "2i", 0.2336, 0.9788, 0.8953], ["C", "2i", 0.2374, 0.3782, 0.5303], ["C", "2i", 0.2955, 0.549, 0.1346], ["C", "2i", 0.3054, 0.7872, 0.2374], ["C", "2i", 0.3234, 0.0289, 0.3391], ["C", "2i", 0.3459, 0.2707, 0.4427], ["H", "2i", 0.0116, 0.6447, 0.2023], ["H", "2i", 0.0244, 0.8885, 0.299], ["H", "2i", 0.0446, 0.1326, 0.4022], ["H", "2i", 0.0609, 0.3733, 0.5047], ["H", "2i", 0.0665, 0.5762, 0.7705], ["H", "2i", 0.2304, 0.642, 0.3015], ["H", "2i", 0.2343, 0.8846, 0.4014], ["H", "2i", 0.2537, 0.1267, 0.5039], ["H", "2i", 0.2579, 0.5631, 0.0594], ["H", "2i", 0.2687, 0.3691, 0.6077], ["H", "2i", 0.2704, 0.7968, 0.1602], ["H", "2i", 0.2912, 0.0403, 0.2623], ["H", "2i", 0.31, 0.8106, 0.7827], ["H", "2i", 0.3171, 0.2818, 0.366], ["H", "2i", 0.319, 0.4593, 0.5368], ["H", "2i", 0.3458, 0.0324, 0.8704], ["H", "2i", 0.4756, 0.5597, 0.1588], ["H", "2i", 0.4763, 0.7231, 0.5308], ["H", "2i", 0.485, 0.7957, 0.2619], ["H", "2i", 0.4973, 0.9642, 0.6363], ["S", "2i", 0.302, 0.288, 0.0144]]}}, "values": {"formation_energy_eV_per_atom": -0.107, "energy_above_hull_meV_per_atom": 72, "cohesive_energy_eV_per_atom": 4.7, "band_gap_eV": 2.88, "gap_is_direct": false, "least_direct_gap_eV": 3.04, "density_g_per_cm3": 1.27, "volume_Å3_per_atom": 8.41, "magnetic_order": "none", "covalent_groups_of_non_metals_per_formula_unit": {"C30H40S2": 1}, "dimensions_of_bonding": 0, "is_polar": false, "nearest_neighbours_Å": {"C–H": 1.08, "C–C": 1.36, "C–S": 1.72}, "neighbours": {"C1, C8 and C10": "1 H at 1.08 to 1.09 Å and 2 C at 1.36 to 1.43 Å (C–C–C 113 to 122°)", "C2 and C3": "3 C at 1.40 to 1.43 Å", "C4 and C5": "2 C at 1.36 to 1.49 Å (123 to 131° apart) and 1 S at 1.72 to 1.74 Å", "C6, C7, C9, C12, C13, C14 and C15": "2 H at 1.10 Å (105 to 107° apart) and 2 C at 1.49 to 1.52 Å (C–C–C 111 to 115°)", "C11": "3 H at 1.09 Å and 1 C at 1.52 Å", "H1, H2, H3, H4, H5, H6, H7, H8, H9, H10, H11, H12, H13, H14, H15, H16, H17, H18, H19 and H20": "1 C at 1.08 to 1.10 Å", "S": "2 C at 1.72 and 1.74 Å (92° apart)"}, "lowest_mixture_of_other_formulas": [{"formula": "CH4", "space_group": "I-43m", "share_of_atoms": 0.694, "formation_energy_eV_per_atom": -0.258, "structure_is_from": "the Materials Project"}, {"formula": "C", "share_of_atoms": 0.278}, {"formula": "S", "share_of_atoms": 0.028}], "energy_above_that_mixture_meV_per_atom": 72}, "measured": ["Measured at an unlisted temperature: a = 5.369 Å, b = 11.119 Å, c = 12.030 Å, α = 109.24°, β = 98.78° and γ = 93.68° (Journal of Organic Chemistry, 2010; COD 4025242). The relaxed volume is 9.0% smaller. In the measured cell, the relaxed fractional coordinates put every atom but H within 0.24 Å of its measured place, and every H within 0.39 Å. A measured place of H is often rough, above all where it was found with X-rays, which hardly see H and put it too near the atom that it is bonded to."], "notes_on_the_results": {"notes": ["DFT reaches this structure both by itself and after a learned potential has taken the relaxation's first steps. No distortion of lower symmetry was looked for, except any that an order of spins or orbitals brings, so the crystal may be unstable against one.", "Its volume ends 9% smaller than in the measured structure from which it began. The calculation leaves out thermal and zero-point expansion.", "The strongest bonds, judged by their lengths, form separate C₃₀H₄₀S₂ groups, and the shortest contact between those is H–H at 2.33 Å. Between atoms other than H it is C–C at 3.42 Å.", "No moments survive from a start with parallel spins.", "The band gap is indirect, from the zone-boundary point k = (0, 0.5, 0) to the zone-boundary point k = (0.5, 0, 0). The least direct gap lies at a point near k = (0.38, 0.33, −0.07). Here k is in the reciprocal axes of the conventional cell."]}, "run_times": {"relaxation_and_ground_state": ["The learned potential PET-MAD, first guess at the structure, which DFT may not use (72 atoms): 57 s on 4 vCPUs (AMD EPYC).", "r²SCAN+rVV10 single point, 2 runs (72 atoms, 16 k-points, spin-polarised): 9 to 13 s each on 16 vCPUs (AMD EPYC).", "r²SCAN+rVV10 relaxation, 5 runs (72 atoms): from 11 s (16 k-points, 2 steps) to 38 s (16 k-points, 13 steps) on 16 vCPUs (AMD EPYC), summing to 1.8 min.", "r²SCAN+rVV10 single point with band energies, 3 runs (72 atoms, 20 k-points): from 6 s (bands at 15 k-points) to 42 s (bands at 66 k-points) on 16 vCPUs, summing to 63 s.", "Together these used 55 vCPU-minutes."]}}